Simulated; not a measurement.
{"formula": "HfPd3", "space_group": "R-3m", "property": "Bader charges", "method": {"name": "r²SCAN, with Bader's analysis of the density", "program": "our DFT code", "known_error": "In our tests on over 100 crystals, our DFT code's and VASP's mean charges of an element differed by 0.01 e in the median, and by about 0.3 e at most, in perchlorates, where our DFT code's match a calculation with all the electrons."}, "notes": ["A Bader charge is not an oxidation state: in a salt it's usually smaller, and in an alloy it also counts how the atoms share the space.", "Our own script averages the atoms' charges, and gives any maximum of the density on a bond between two like atoms of a non-metal or metalloid to those atoms.", "Electrons between the atoms, as in an electride, count as an atom's unless the density has a maximum there.", "The values leave out spin–orbit coupling."], "values": {"mean_charges_e": {"Hf": 1.85, "Pd": -0.62}, "mean_basin_volumes_Å3": {"Hf": 12.5, "Pd": 16.9}}, "structure": {"cell": {"a": 5.618, "c": 20.799}, "sites": [["Hf", "3a", 0, 0, 0], ["Hf", "6c", 0, 0, 0.2194], ["Pd", "9e", 0.5, 0, 0], ["Pd", "18h", 0.1643, 0.8357, 0.556]], "relaxed_in": "r²SCAN", "starting_structure": "a calculated one from the Alexandria database"}, "ground_state": {"method": "r²SCAN", "program": "our DFT code", "energy_above_hull_meV_per_atom": 13, "magnetic_order": "none"}, "notes_on_the_results": {"notes": ["The remaining notes are on the crystal's structure and ground state.", "The crystal lies 13 meV per atom above another structure of this formula, a measured one (COD 1523506) in space group P6_3/mmc."]}, "run_times": {"this_property": ["Our DFT code, r²SCAN single point with Bader charges (12 atoms, 675 k-points): 29 s on 16 vCPUs (Intel Xeon)."]}}